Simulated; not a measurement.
{"formula": "Nd2Sn2O7", "space_group": "Fd-3m", "property": "band gap under pressure", "method": {"name": "r²SCAN, from cells of slightly less and more volume with the shape and atoms relaxed, at 0 K", "program": "our DFT code", "known_error": "In our tests of r²SCAN on nine mostly stiff crystals without moments, the gap's dE/d ln V was on average 1.0 eV from the measured one and its dE/dP 7 meV per GPa, though a soft crystal's error per GPa can be many times that; none of those tests used our PAW files with 4f in the core."}, "notes": ["With 4f held in the core, the band edges are those of the other electrons, and the real crystal may have a 4f level between them.", "The slopes leave out spin–orbit coupling, which can change them.", "The remaining notes are on the crystal's structure and ground state.", "Nd is calculated as trivalent, with its 4f electrons held in the core, so their moment and levels are left out. Its PAW file is pslibrary's, regenerated with an added f projector that was set by agreement with VASP.", "The gap in r²SCAN is usually too narrow, but the 4f levels that are left out, above all Pr's and Tb's, can really lie inside a wide gap, and make the real one narrower still.", "The ground state's values with spin–orbit coupling are our DFT code's without it, plus the changes that VASP finds in r²SCAN, since our DFT code can't add it with our PAW files that hold 4f electrons in the core."], "values": {"gap_slope_with_pressure_meV_per_GPa": 45.9, "gap_slope_with_log_volume_eV": -8.31, "least_direct_gap_slope_with_log_volume_eV": -8.31, "hydrostatic_bulk_modulus_GPa": 181}, "measured": ["Measured: bulk modulus 199 GPa (polycrystal, ultrasonic resonance).", "Measured: bulk modulus 199.2 GPa (powder, ultrasonic resonance)."], "structure": {"origin_choice": 2, "cell": {"a": 10.616}, "sites": [["Nd", "16c", 0, 0, 0], ["Sn", "16d", 0.5, 0.5, 0.5], ["O", "8a", 0.125, 0.125, 0.125], ["O", "48f", 0.4175, 0.125, 0.125]], "relaxed_in": "r²SCAN", "starting_structure": "a calculated one from the Materials Project"}, "ground_state": {"method": "r²SCAN", "program": "our DFT code", "energy_above_hull_meV_per_atom": 0, "band_gap_eV": 3.55, "band_gap_with_spin_orbit_eV": 3.53, "magnetic_order_without_4f_moments": "none"}, "notes_on_the_results": {"notes": ["With 2% less and more volume (steps of 0.02 in ln V), and the shape and atoms relaxed, the pressure changes by +3.78 and −3.46 GPa, which is a bulk modulus of 181 GPa.", "The r²SCAN gap changes by +167 meV when squeezed and by −166 meV when stretched, so dE/d ln V is −8.31 eV and dE/dP is 45.9 meV per GPa.", "The gap stays direct, so the least direct gap has nearly the same slope."]}, "run_times": {"this_property": ["Our DFT code, r²SCAN relaxation in a fixed cell, 3 runs (22 atoms, 5×5×5 k-mesh): from 9 s (3 steps) to 11 s (2 steps) on 16 vCPUs (AMD EPYC), summing to 29 s.", "Our DFT code, r²SCAN single point with band energies, 3 runs (22 atoms, 3×3×3 k-mesh, bands at 8 k-points): 9 to 13 s each on 4 vCPUs (AMD EPYC), summing to 31 s.", "Together these used 9.8 vCPU-minutes."]}}